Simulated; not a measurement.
{"formula": "Ho5Ni2Bi", "space_group": "I4/mcm", "property": "optical response and colour of a metal", "method": {"name": "r²SCAN", "program": "our DFT code", "known_error": "In our tests on 21 metals, its reflectance near 633 nm missed the measured one by 4 percentage points in the median, but by 19 to 28 in copper, TiN and AuAl₂, and in an earlier test by 38 in VN."}, "notes": ["The spectrum is that of independent particles, without local fields or spin–orbit coupling. The free electrons' damping isn't calculated, but taken as 0.1 eV. The transitions between bands are smeared by 0.1 eV, and their lifetimes, which would smooth peaks and dips, are left out.", "A reflectance is a flat surface's at normal incidence, and the colour is that of its mirror reflection in daylight. They and ε are means over polarisations. The film is free-standing and has that mean ε, and the sunlight is AM1.5G. The sphere is far smaller than the wavelength, and a value for a range is a mean over photon energy.", "The 4f electrons of Ho are held in the core, so every transition from or to them is missing.", "The lowest plasmon is taken as the first energy at which ε₁ rises through zero with an ε₂ under 2, or under 5 if that zero is sharp. The strongest peak of energy loss can lie far higher. Over 8 eV ε₁ often grazes zero, so the plasmon can be many eV wide, and another zero could have counted. Its energy hasn't been tested against measurement.", "The remaining notes are on the crystal's structure and ground state.", "Ho is calculated as trivalent, with its 4f electrons held in the core, so their moment and levels are left out. Its PAW file is pslibrary's, regenerated with an added f projector that was set by agreement with VASP.", "The ground state's values with spin–orbit coupling are our DFT code's without it, plus the changes that VASP finds in r²SCAN, since our DFT code can't add it with our PAW files that hold 4f electrons in the core."], "structure": {"cell": {"a": 7.623, "c": 13.315}, "sites": [["Ho", "4c", 0, 0, 0], ["Ho", "16l", 0.1552, 0.6552, 0.1334], ["Ni", "8h", 0.3678, 0.8678, 0], ["Bi", "4a", 0, 0, 0.25]], "relaxed_in": "r²SCAN", "starting_structure": "a calculated one from the Materials Project"}, "values": {"unscreened_plasma_energy_of_free_electrons_eV": 2.05, "least_unscreened_plasma_energy_over_polarisations_eV": 1.99, "polarisation_of_plasmon_and_onset": "none, as they are those of the mean ε", "lowest_plasmon_eV": 13.77, "interband_onset_eV": null, "reflectance_percent": {"450 nm": 42, "550 nm": 50, "633 nm": 53, "650 nm": 53}, "permittivity_at_633_nm": {"ε1": -1.4, "ε2": 18}, "interband_ε2": {"0.5 eV": 70, "0.75 eV": 46, "1 eV": 32, "1.25 eV": 26, "1.5 eV": 21, "2 eV": 17, "3 eV": 11, "5 eV": 7.4}, "plasmonic_quality_−ε1/ε2_at_633_nm": 0.08, "colour_CIELAB": {"L*": 76, "a*": 1, "b*": 8, "C*": 8}, "sunlight_absorbed_by_an_opaque_piece_percent": 45, "daylight_through_a_10_nm_film_percent": 31, "width_of_hyperbolic_range_eV": 0.0, "absorption_of_a_small_sphere_in_water_um2_per_um3": {"400 to 700 nm": 19, "700 to 1350 nm": 6.1}, "mean_interband_ε2_from_800_to_2500_nm": 36}, "ground_state": {"method": "r²SCAN", "program": "our DFT code", "energy_above_hull_meV_per_atom": 17, "magnetic_order_without_4f_moments": "none"}, "notes_on_the_results": {"notes": ["The free electrons' plasma energy is 2.05 eV (2.0 across c and 2.2 along c). The mean ε₁ first rises through zero at 2.64 eV, but with an ε₂ of 11 that is too damped to count as a plasmon. The lowest zero that is sharp, or has little loss, is the plasmon at 13.77 eV.", "The mean ε₂ of the transitions between bands is already over 1 at 0.3 eV, the lowest energy that is looked at, so no onset is given. A clear window, in which it stays under 1 just above the plasmon, is looked for only where the plasmon lies under 5 eV.", "At 633 nm, by axis, ε is −2.5 + 17i across c and 0.86 + 19i along c. Depending on the polarisation, it reflects 54% across c and 52% along c, a contrast of 3 points by the unrounded values.", "The absorption of a small sphere of it in water has no strong, clear peak between 0.5 and 5 eV, but rises to 67 μm² per μm³ by 5 eV. The sphere's plasmon needs ε₁ near −3.5 and a small ε₂.", "From 1.16 eV to 2.03 eV, ε₁ is negative for one polarisation and positive for another, and that is the widest of several such stretches. But to count as hyperbolic it has to be larger in size than ε₂ in both, and no such range is 0.05 eV wide. Within that stretch it comes nearest at 1.48 eV, where ε is −4.8 + 23i across c and 3.6 + 20i along c."]}, "run_times": {"this_property": ["Our DFT code, r²SCAN single point with independent-particle optics (16 atoms, 200 k-points, 100-point k-mesh for the optics, 285 bands, k·p interpolation between the k-points): 3.1 min on 4 vCPUs (AMD EPYC)."]}}